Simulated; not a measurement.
{"formula": "WOCl4", "space_group": "I4", "property": "the optical frequencies, with the atoms that move in each", "method": {"name": "lattice dynamics at Γ, starting from the crystal as relaxed in vdW-DF3-opt2", "program": "VASP 6.6.1", "run_in": "vdW-DF3-opt2", "as_run": ["VASP calculated the vibrations at Γ from displacements in vdW-DF3-opt2, for the relaxed crystal."], "in_general": "The harmonic frequencies at the zone centre of the primitive cell are calculated in the ground state's own method and magnetic order, for a metal or an insulator. They leave out the longitudinal shift, anharmonicity and the rest of the zone, so they can't show that a crystal is stable. Against 15 or more crystals' measurements, r²SCAN's and HSE06's highest frequency was typically 2 or 3% off, more if soft. Our DFT code gives the force constants, or VASP the forces on displaced atoms, from which our own scripts take them. The scripts impose the crystal's symmetry and the acoustic sum rule, and find the modes."}, "notes": ["VASP calculated the vibrations at Γ from displacements in vdW-DF3-opt2, for the relaxed crystal."], "structure": {"cell": {"a": 8.397, "c": 3.883}, "sites": [["W", "2a", 0, 0, 0], ["O", "2a", 0, 0, 0.4527], ["Cl", "8c", 0.0719, 0.7374, 0.9325]], "relaxed_in": "vdW-DF3-opt2", "starting_structure": "a measured one from the Crystallography Open Database"}, "values": {"lowest_optical_vibration_at_Γ_in_cm⁻¹": 85, "highest_vibration_at_Γ_without_the_longitudinal_shift_in_cm⁻¹": 768}, "notes_on_the_results": {"notes": ["Optical vibrations at Γ in cm⁻¹, each with the element that has the largest share of its kinetic energy: 85 (100% Cl), 110 (100% Cl), 128 (×2, 92% Cl), 140 (×2, 86% Cl), 152 (59% Cl), 210 (100% Cl), 319 (100% Cl), 328 (×2, 53% O), 357 (×2, 59% Cl), 384 (99% Cl), 768 (94% O). In a polar crystal these are the transverse frequencies.", "Each element's frequency in cm⁻¹, if one of its atoms moved in every primitive cell, all in step, with the other atoms held, as a root mean square over sites and directions: W 193, O 506 and Cl 221. That leaves out the forces between an atom and its own copies, the nearest 3.9 Å away, so an atom that moved alone could be far faster. The root mean square of all the frequencies at Γ, with the three acoustic ones as zero, is 285 cm⁻¹."]}, "run_times": {"this_calculation": ["VASP, vdW-DF3-opt2 forces in one displaced cell for Γ phonons, 12 runs (6 atoms, 160 k-points): 75 s to 2.8 min each on 16 vCPUs, summing to 22 min."]}}